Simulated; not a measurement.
{"formula": "Na4U3ZrN8", "space_group": "R-3m", "property": "effective masses", "method": {"name": "r²SCAN without spin–orbit coupling or phonons, as the bare bands' conductivity masses, averaged over each edge's carriers at 300 K", "program": "The DFT code and BoltzTraP2 26.3.1"}, "notes": ["A carrier's mass is the harmonic mean over directions.", "The distance to the next band is the least at one k-point, among the states within 0.1 eV of the edge.", "The masses are averaged over magnetic domains.", "The moments are held in their order, which a real crystal may have lost at 300 K. Another order, even of nearly the same energy, can halve or double a heavy mass.", "Values are capped at 50 mₑ. A heavier mass is only rough, and the interpolation's noise can make it far too light.", "The calculated cell is nearly 8 copies of a smaller one. That folds the bands, so the next band can be the same one, brought from another wavevector.", "In reality an actinide's 5f bands are much changed by spin–orbit coupling and by correlation, which are left out, so the figures for any edge that is made of them are only a rough guide.", "The remaining notes are on the crystal's structure and ground state.", "A partly filled 5f shell has several states in r²SCAN, and a calculation can end in one that is up to 0.1 eV per atom above the lowest, with another gap and another ranking of the magnetic orders. In our tests against measurement, r²SCAN bound U₂N₃ too strongly, by 0.12 to 0.15 eV per atom, though it had UN's formation energy right.", "The ground state's moments on uranium are the spins alone, without the orbital moments that spin–orbit coupling brings. The real moments on uranium, and their order, may be quite different, or they may vanish.", "r²SCAN puts the filled 5f levels of uranium too high and the empty ones too low, so the real gap may be much wider than r²SCAN's.", "The ground state's two gaps alone don't show whether spin–orbit coupling has inverted the bands.", "With spin–orbit coupling a gap in r²SCAN is usually too narrow, unless the bands are inverted, so it needn't be nearer the real one than the gap without.", "r²SCAN can choose the wrong magnetic order, or give one to a crystal that really has none."], "caution": "Some of these results are doubtful; see the notes after them.", "values": {"electron_mass_mₑ": 18, "electron_masses_by_direction_mₑ": {"in the ab plane": 12, "along c": "over 50"}, "electron_density_of_states_mass_mₑ": 16, "effective_density_of_conduction_states_at_300_K_per_cm3": 1.5e+21, "distance_to_the_next_conduction_band_of_its_spin_eV": 0.0, "hole_mass_mₑ": "over 50", "hole_masses_by_direction_mₑ": {"in the ab plane": "over 50", "along c": "over 50"}, "hole_density_of_states_mass_mₑ": 27, "effective_density_of_valence_states_at_300_K_per_cm3": 3.5e+21, "distance_to_the_next_valence_band_of_its_spin_eV": 0.0}, "structure": {"cell": {"a": 6.886, "c": 16.895}, "sites": [["Na", "3a", 0, 0, 0], ["Na", "9e", 0.5, 0, 0], ["U", "9d", 0.5, 0, 0.5], ["Zr", "3b", 0, 0, 0.5], ["N", "6c", 0, 0, 0.2291], ["N", "18h", 0.1649, 0.8351, 0.1049]], "relaxed_in": "r²SCAN", "starting_structure": "a calculated one from the Alexandria database"}, "ground_state": {"method": "r²SCAN", "program": "dft", "energy_above_hull_meV_per_atom": 6, "magnetic_order": "antiferromagnetic"}, "notes_on_the_results": {"notes": ["Electrons: 12.5 mₑ in the ab plane and 150 along c, with a harmonic mean of 17.9. Their density-of-states mass, with all bands and valleys, is 15.5 mₑ. At the edge's own wavevector, the next band of its spin lies 0.05 eV higher. Among the states within 0.1 eV of the edge, that vertical distance falls to zero.", "Holes: 57 mₑ in the ab plane and 51 along c, with a harmonic mean of 55. Their density-of-states mass, with all bands and valleys, is 27.1 mₑ. At the edge's own wavevector, the next band of its spin lies 0.01 eV lower. Among the states within 0.1 eV of the edge, that vertical distance falls to zero.", "The gap of these bands, 0.56 eV, is well under HSE06's, 2.49, so their edges may be other states than the real ones, or have other shapes.", "The remaining notes are on the crystal's structure and ground state.", "In its magnetic order, a distortion strains the crystal by up to 0.3% and shifts atoms by up to 0.05 Å, which is averaged out in the structure that is given."], "on_the_method": {"known_error": "We have no test on magnets or on bands as narrow as its electrons' and holes', whose masses depend strongly on the functional, and whose real carriers often hop as small polarons."}}, "run_times": {"this_property": ["r²SCAN single point with band energies, 5 runs (32 atoms, 512 k-points, spin-polarised): from 3.1 min (bands at 34 k-points) to 10 min (bands at 320 k-points) on 16 vCPUs, summing to 33 min.", "BoltzTraP2, band interpolation and Boltzmann transport (32 atoms, 20 bands, 148 irreducible k-points): 6 s on 4 vCPUs (Intel Xeon).", "Together these used 8.9 vCPU-hours."]}}